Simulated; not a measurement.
{"formula": "K4NaF5", "space_group": "R-3m", "property": "spin–orbit splittings at the band edges", "method": {"name": "r²SCAN with spin–orbit coupling", "program": "dft", "known_error": "In our tests on 11 semiconductors with no atom heavier than tellurium, r²SCAN's split-off energies were typically 5% under the measured ones (in Carrier and Wei, arXiv:cond-mat/0403409), while its gaps are usually too narrow, and its spin splittings have had only one test against measurement (Sakano et al., arXiv:1205.3005)."}, "notes": ["The bands, and so the gap, were made self-consistent with spin–orbit coupling, with no atom moved.", "The crystal has an inversion, which with time reversal keeps every level twofold, so no band's spins are split.", "The remaining notes are on the crystal's structure and ground state.", "The gap of a halide in r²SCAN is typically 25 to 35% too narrow, by our tests."], "caution": "Some of these results are doubtful; see the notes after them.", "values": {"r²SCAN_gap_without_the_coupling_eV": 6.84, "r²SCAN_gap_with_the_coupling_eV": 6.84, "valence_top_at": "Γ", "conduction_bottom_at": "Γ", "valence_spin_splitting_meV": 0, "valence_spin_splitting_coefficient_α_eV_Å": 0, "conduction_spin_splitting_meV": 0, "conduction_spin_splitting_coefficient_α_eV_Å": 0}, "structure": {"cell": {"a": 3.647, "c": 45.222}, "sites": [["K", "6c", 0, 0, 0.2017], ["K", "6c", 0, 0, 0.3951], ["Na", "3a", 0, 0, 0], ["F", "3b", 0, 0, 0.5], ["F", "6c", 0, 0, 0.0967], ["F", "6c", 0, 0, 0.3065]], "relaxed_in": "r²SCAN", "starting_structure": "a calculated one from the Alexandria database"}, "ground_state": {"method": "r²SCAN", "program": "dft", "energy_above_hull_meV_per_atom": 24, "magnetic_order": "none"}, "notes_on_the_results": {"notes": ["Without the coupling, the valence edge at Γ has three levels within 69 meV. With it, the second pair of levels there lies 57 meV lower than the first, and the third 107 meV lower. The closest fit to one threefold level has a split-off energy of 62 meV. That doesn't count as a value, since without the coupling another level lies only 139 meV beyond them, and may be among those pairs.", "Without the coupling, the conduction edge isn't a threefold level that lies clear of the other bands, so it gets no split-off energy."]}, "run_times": {"this_property": ["r²SCAN+SOC single point with band energies (10 atoms, 64 k-points, with a search for the band edges over many further k-points): 10 s on 16 vCPUs (Intel Xeon)."]}}